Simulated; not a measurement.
{"formula": "Fe2NiIr", "space_group": "I4/mmm", "property": "magnetocrystalline anisotropy and orbital moments", "method": {"name": "r²SCAN with spin–orbit coupling, in the projected form, by second variation, summed by tetrahedra", "program": "dft", "known_error": "On 20 ferromagnetic metals in our tests, given their measured structures and orders, it had the measured easy direction for 16 and the anisotropy constant within a factor of two for 10, but another order can reverse its sign. r²SCAN has no unique form for spins that can tilt. On 60 random magnets with small cells, in the DFT code but with smearing, older PAW data and coarser k-meshes, the spin–orbit part in its multicollinear form, which we trust less, differed from the projected form's by a median of 21%, and had the other sign for 6. In the projected form, second variation came within 10% of self-consistent runs for 56 of the 58 of those that had both."}, "notes": ["With so heavy an element, second variation can be a third off a self-consistent result.", "The anisotropy is for 0 K, and includes the dipolar energy. We haven't tested the orbital moments against measurements.", "The remaining notes are on the crystal's structure and ground state.", "r²SCAN puts the magnetic metals Cr, Fe and Co too low in energy beside many of their compounds, so one that has been made can seem unstable, most of all where that element is among its competing phases.", "r²SCAN can give a metal moments that are too large, or that the real one lacks, and can choose the wrong order."], "caution": "The crystal's structure or ground state is in some doubt; see the notes after the results.", "structure": {"cell": {"a": 3.77, "c": 6.936}, "sites": [["Fe", "4d", 0, 0.5, 0.25], ["Ni", "2a", 0, 0, 0], ["Ir", "2b", 0, 0, 0.5]], "relaxed_in": "r²SCAN", "starting_structure": "a calculated one from the Alexandria database"}, "values": {"anisotropy_constant_MJ_per_m3": -1.05, "anisotropy_energy_meV_per_magnetic_atom": -0.16, "easy_plane_at_right_angles_to": "c", "direction_is_clear_of_the_k_point_error": true, "orbital_moments_μB": {"spins along c": {"Fe": 0.078}, "spins along a": {"Fe": 0.082}}}, "ground_state": {"method": "r²SCAN", "program": "dft", "energy_above_hull_meV_per_atom": 57, "magnetic_order": "antiferromagnetic"}, "notes_on_the_results": {"notes": ["In the calculated order, spins are opposed in all of the Fe–Fe pairs at 2.67 Å and in all at 3.47 Å. The real crystal's pattern can be another.", "Spin–orbit coupling is added to the collinear state by second variation. In r²SCAN the spin moments within atomic spheres are Fe ±3.14 μB.", "The spins lie in the plane at right angles to c. Along c they cost 0.161 meV per magnetic atom more, so K = −1.05 MJ/m³, to within about 0.28 from the k-points and how they are summed.", "In meV per magnetic atom, the energy along a less that along c is made of −0.224 from spin–orbit coupling in second variation with smearing, +0.023 from removing the smearing and +0.040 from the dipolar fields between the atoms (without a sample's shape). Half the change in each element's spin–orbit energy is Fe −0.198, Ni −0.032, Ir +0.030. That splits what two elements cause together equally between them, and would add up to the first part if second order were exact.", "Orbital moments are means over a site's atoms, projected on orthogonalised (Löwdin) atomic orbitals, in second variation, and positive where parallel to the atom's spin.", "The dipolar part is summed over the spin density of the run without spin–orbit coupling. It leaves out each atom's field on itself, taking an atom to be all the points that lie nearest to it. With touching spheres as the atoms, it would be +0.039 meV per magnetic atom, in place of +0.040.", "In its projected form, r²SCAN sees the spin density only along the direction that is being tested, so a tilt of the spins away from that direction has no exchange field.", "The finest k-mesh has 23,328 points. The directions' energies are summed on it by tetrahedra, which have no smearing but converge more slowly with the k-mesh. The density, the spin and orbital moments and the elements' shares have a Gaussian smearing of 0.1 eV. The PAW data and the cutoff, of 627 eV, are the defaults of the DFT code.", "The remaining notes are on the crystal's structure and ground state.", "Against the structure on which the magnetic orders were first compared, the lowest one's relaxation strains the crystal by up to 2.6%."]}, "run_times": {"this_property": ["r²SCAN single point (4 atoms, 864 k-points, spin-polarised): 27 s on 4 vCPUs (Intel Xeon).", "NumPy and SciPy, dipolar sum over the spin density: 2 s on 4 vCPUs (Intel Xeon).", "r²SCAN single point with force-theorem magnetic anisotropy, continued from the converged state, 2 runs (4 atoms, 864 k-points, spin-polarised): 4.5 min (6,912-point k-mesh for the non-self-consistent bands) and 12 min (23,328-point k-mesh for the non-self-consistent bands) on 4 vCPUs (Intel Xeon).", "Together these used 67 vCPU-minutes."]}}